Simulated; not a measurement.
{"formula": "Fe2Ni8Cu", "space_group": "C2/m", "property": "electric field gradients and quadrupole couplings", "method": {"name": "r²SCAN", "program": "our DFT code", "known_error": "In our tests on 74 crystals, none a known magnet or with a U, 83 quadrupole couplings lay typically 10% from the measured ones, but small ones can be far off, and in four salts with nearly degenerate d orbitals Fe's Mössbauer splittings were mostly 1.6 to 3 times too large."}, "notes": ["The gradients are for atoms at rest. Vzz is the tensor's principal value of largest size. A coupling is the size of eQVzz/h, for the isotope's tabulated quadrupole moment Q (Stone, IAEA, INDC(NDS)-0833, 2021). A site's number counts its element's sites in the structure's order.", "The gradient at Ni1, Ni2, Ni3 and Ni4 is less sure than the known error says. In our repeats of gradients over 0.3 × 10²¹ V/m² that passed our other checks, our DFT code's and VASP's sizes differed by over a quarter at 17 of 48 sites of Ni and 12 of 44 of Ir, against 4% of all others.", "The gradients are those of the magnetic state, whose order, uneven filling of the orbitals or slight distortion can give a site a gradient or an asymmetry that the structure's symmetry forbids. Where it makes a site's atoms differ, the largest is given. An NQR line leaves out the hyperfine field of that order, which would split it.", "The remaining notes are on the crystal's structure and ground state.", "r²SCAN puts the magnetic metals Cr, Fe and Co too low in energy beside many of their compounds, so one that has been made can seem unstable, most of all where that element is among its competing phases.", "r²SCAN can give a metal moments that are too large, or that the real one lacks, and can choose the wrong order."], "caution": "Some of these results are doubtful; see the notes after them.", "values": {"sites": {"Fe": {"Vzz_1e21_V_per_m2": -1.01, "asymmetry": 0.1}, "Ni1": {"Vzz_1e21_V_per_m2": -1.16, "asymmetry": 0.53, "isotope": "61Ni", "quadrupole_coupling_size_MHz": 4.56, "highest_NQR_line_MHz": 2.38}, "Ni2": {"Vzz_1e21_V_per_m2": -0.79, "asymmetry": 0.58, "isotope": "61Ni", "quadrupole_coupling_size_MHz": 3.08, "highest_NQR_line_MHz": 1.62}, "Ni3": {"Vzz_1e21_V_per_m2": -1.83, "asymmetry": 0.23, "isotope": "61Ni", "quadrupole_coupling_size_MHz": 7.17, "highest_NQR_line_MHz": 3.61}, "Ni4": {"Vzz_1e21_V_per_m2": -1.27, "asymmetry": 0.46, "isotope": "61Ni", "quadrupole_coupling_size_MHz": 4.96, "highest_NQR_line_MHz": 2.57}, "Cu": {"Vzz_1e21_V_per_m2": -1.33, "asymmetry": 0.65, "Vzz_axis": "at 45° to its shortest bond (to Ni)", "isotope": "63Cu", "quadrupole_coupling_size_MHz": 7.09, "highest_NQR_line_MHz": 3.78}}}, "structure": {"cell": {"a": 12.669, "b": 3.53, "c": 5.504, "beta": 104.67}, "sites": [["Fe", "4i", 0.3609, 0, 0.8145], ["Ni", "4i", 0.0895, 0, 0.4558], ["Ni", "4i", 0.1818, 0, 0.9046], ["Ni", "4i", 0.2715, 0, 0.3635], ["Ni", "4i", 0.4537, 0, 0.2715], ["Cu", "2a", 0, 0, 0]], "relaxed_in": "r²SCAN", "starting_structure": "a calculated one from the Alexandria database"}, "ground_state": {"method": "r²SCAN", "program": "our DFT code", "energy_above_hull_meV_per_atom": 55, "magnetic_order": "ferromagnetic"}, "notes_on_the_results": {"notes": ["By Löwdin's projections, Cu's d orbitals hold 9.72 electrons, and dxy + dx²−y² − (dxz + dyz)/2 − dz² is −0.01, with z along the axis of Vzz. These counts move charge from anions to cations, so they compare only between sites with like neighbours, and to about 0.03 electron. A positive imbalance makes Vzz more positive, but uneven p orbitals, which aren't counted, often outweigh it.", "At Fe, Ni1, Ni2, Ni3 and Ni4, a coarser mesh of k-points may change the gradient by up to a quarter, or by 0.04 × 10²¹ V/m² where it is small."]}, "run_times": {"this_property": ["Our DFT code, r²SCAN single point with electric field gradients, 2 runs (11 atoms, spin-polarised): 83 s (800 k-points) and 2.4 min (1,764 k-points) on 16 vCPUs (AMD EPYC).", "Our DFT code, r²SCAN single point (11 atoms, 800 k-points, spin-polarised): 82 s on 16 vCPUs (AMD EPYC).", "Together these used 82 vCPU-minutes."]}}